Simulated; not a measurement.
{"formula": "BaZr4(PO4)6", "space_group": "R-3", "property": "Seebeck coefficient against doping and temperature", "of": {"carriers": "electrons"}, "method": {"name": "Boltzmann equation at a constant relaxation time, on r²SCAN's bands with spin–orbit coupling", "program": "The DFT code and BoltzTraP2 26.3.1", "known_error": "In our only tests with gaps over 1 eV in r²SCAN, on three oxides and TiCoSb, whose gaps reach 2.2 eV, it fell short of all 14 measured coefficients, typically by a third. Our checks add no k-points between the lines that a note describes, so a value can occasionally be off by several times what they show, above all where many bands cross near an edge, as in a supercell."}, "notes": ["Each mass is that of one parabolic band with as many electrons and the same conductivity or Seebeck coefficient.", "The values without an axis are for grains of all orientations side by side.", "While one sign of carrier conducts, the coefficient depends on how the relaxation time changes with energy, and not on its length. The second set of values has scattering in proportion to the density of states, which in doped crystals missed measurements by more, nearly always falling short, and sometimes had the wrong sign.", "Doping only moves the Fermi level in the static crystal's bands, which is crude at 10²¹ per cm³. Phonon drag and polarons are left out, and whether the crystal can be so doped or so heated isn't calculated.", "The remaining notes are on the crystal's structure and ground state.", "The gap in r²SCAN is typically 20 to 30% too narrow, by our tests."], "caution": "Some of these results are doubtful; see the notes after them.", "values": {"net_doping_per_cm3": [1e+18, 1e+19, 1e+20, 1e+21], "seebeck_coefficient_microvolt_per_K": {"300 K": [-715, -516, -318, -123], "600 K": [-776, -578, -379, -182], "900 K": [-814, -616, -418, -220]}, "seebeck_coefficient_with_scattering_by_density_of_states_microvolt_per_K": {"300 K": [-681, -482, -285, -95], "600 K": [-761, -562, -364, -171], "900 K": [-804, -605, -407, -211]}, "seebeck_coefficient_by_axis_microvolt_per_K": {"a": {"300 K": [-708, -510, -311, -112], "600 K": [-769, -571, -372, -175], "900 K": [-811, -613, -414, -218]}, "c": {"300 K": [-721, -523, -325, -133], "600 K": [-782, -584, -385, -188], "900 K": [-817, -619, -420, -222]}}, "conductivity_over_relaxation_time_1e18_per_ohm_m_s": {"300 K": [0.0028, 0.028, 0.27, 2.1], "600 K": [0.0015, 0.015, 0.14, 1.2], "900 K": [0.001, 0.01, 0.1, 0.91]}, "conductivity_over_relaxation_time_by_axis_1e18_per_ohm_m_s": {"a": {"300 K": [0.002, 0.02, 0.2, 1.5], "600 K": [0.001, 0.01, 0.099, 0.84], "900 K": [0.00068, 0.0068, 0.067, 0.61]}, "c": {"300 K": [0.0043, 0.043, 0.42, 3.3], "600 K": [0.0024, 0.024, 0.23, 2.1], "900 K": [0.0017, 0.017, 0.17, 1.5]}}, "fermi_level_above_the_conduction_band_bottom_eV": {"300 K": [-0.17, -0.11, -0.05, 0.02], "600 K": [-0.39, -0.27, -0.15, -0.03], "900 K": [-0.63, -0.45, -0.27, -0.08]}, "conductivity_mass_in_electron_masses": {"300 K": [10, 10, 10, 14], "600 K": [19, 19, 20, 23], "900 K": [28, 28, 28, 31]}, "seebeck_mass_in_electron_masses": {"300 K": [5.6, 5.5, 5.5, 4.6], "600 K": [4.5, 4.5, 4.4, 4.1], "900 K": [4.0, 4.0, 4.0, 3.8]}, "highest_power_factor_over_relaxation_time_1e10_W_per_m_K2_s": {"300 K": 4.0, "600 K": 4.2, "900 K": 4.4}, "doping_at_that_power_factor_per_cm3": {"300 K": 4e+20, "600 K": 8e+20, "900 K": 1e+21}, "seebeck_coefficient_at_that_power_factor_microvolt_per_K": {"300 K": -190, "600 K": -198, "900 K": -220}, "gap_of_these_bands_eV": 5.24}, "structure": {"cell": {"a": 8.673, "c": 24.121}, "sites": [["Ba", "3a", 0, 0, 0], ["Zr", "6c", 0, 0, 0.1509], ["Zr", "6c", 0, 0, 0.3522], ["P", "18f", 0.0049, 0.2885, 0.7483], ["O", "18f", -0.0201, 0.1818, 0.8013], ["O", "18f", -0.0047, 0.8129, 0.9073], ["O", "18f", 0.0733, 0.223, 0.7002], ["O", "18f", 0.0573, 0.2194, 0.3989]], "relaxed_in": "r²SCAN", "starting_structure": "a measured one from the Crystallography Open Database"}, "ground_state": {"method": "r²SCAN", "program": "dft", "energy_above_hull_meV_per_atom": 0, "magnetic_order": "none"}, "notes_on_the_results": {"notes": ["The electrons are so heavy that they may hop rather than move in bands, which the calculation assumes.", "The bands have a gap of 5.24 eV, against a gap of 5.24 eV without spin–orbit coupling.", "Within 0.3 eV of their bottom, the conduction bands have minima at a point near k = (0, 0, 0.85) (2 valleys), at a point near k = (0.12, 0.28, 0.33) (one valley, 0.20 eV higher) and at Γ (one valley, 0.22 eV higher). Here k is in the reciprocal axes of the conventional cell. Valleys with a barrier of under 15 meV between them count as one. Where two bands cross, the interpolation can make the crossing look like a valley.", "The sums count the calculated bands' states within 1.2 eV of the band edges, with BoltzTraP2's limit on the Fermi function's argument (fd._FD_XMAX) set to 60. For the second set, our script finds the mean squared velocity at each energy in bins of 0.005 meV, on up to eight randomly shifted k-meshes.", "BoltzTraP2 interpolated the bands from 169 k-points that symmetry leaves distinct, and misses further points near the edges by about 1 meV. The crystal's lattice planes lie up to 8.0 Å apart, so each k-point near a band edge was put on a line of 16 across the zone, at right angles to those planes. As a check, the sums were repeated with lines of half as many, and with a Fourier series that is smoother from one line to the next, each time with other random shifts. That changes the given tables of Seebeck coefficients and conductivities by 4% or less, with a coefficient's size taken as at least 86 μV/K and at most 500.", "The highest power factor is sought among the dopings of 10¹⁷ to 10²¹ per cm³ that give the coefficient the carriers' own sign, and leave the Fermi level within 0.5 eV of the gap. At 900 K it is still rising at one of those limits."]}, "run_times": {"this_property": ["r²SCAN+SOC single point with band energies, 2 runs (35 atoms, 25 k-points): 31 s (bands at 18 k-points) and 46 s (bands at 35 k-points) on 16 vCPUs (AMD EPYC).", "r²SCAN+SOC single point with band energies (35 atoms, 25 k-points, bands at 154 k-points): 3.0 min on 16 vCPUs (Intel Xeon).", "BoltzTraP2, band interpolation and Boltzmann transport, 3 runs (35 atoms, 30 bands): from 26 s (169 irreducible k-points) to 28 s (85 irreducible k-points) on 4 vCPUs (AMD EPYC), summing to 80 s.", "BoltzTraP2, band interpolation and search for valleys (35 atoms, 30 bands, 21 irreducible k-points): 2 s on 4 vCPUs (AMD EPYC).", "Together these used 75 vCPU-minutes."]}}